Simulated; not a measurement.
{"formula": "Ba2PtAg3", "space_group": "Fmmm", "property": "plasma frequency and Fermi velocity", "method": {"name": "r²SCAN", "program": "The DFT code and BoltzTraP2 26.3.1", "known_error": "In our tests on 28 metals, its plasma frequencies missed the measured ones by 13% in the median and were mostly too high, most of all in the magnets Fe and FeSn, at 1.7 and 2.6 times the measured."}, "notes": ["BoltzTraP2 interpolated the bands from 724 irreducible k-points. The sums over the Fermi surface are at 300 K, without spin–orbit coupling. The plasma frequency is Drude's, unscreened. All electrons are taken to have one mean free path λ, which isn't calculated. Correlations that make electrons heavier are left out."], "values": {"plasma_frequency_eV": 3.53, "rms_fermi_velocity_1e5_m_per_s": 6.17, "resistivity_times_mean_free_path_1e-16_ohm_m2": 25.9, "lowest_plasma_frequency_eV": 2.83, "highest_plasma_frequency_eV": 4.02, "resistivity_times_mean_free_path_along_best_axis_1e-16_ohm_m2": 20.1, "resistivity_times_mean_free_path_along_worst_axis_1e-16_ohm_m2": 42.7}, "structure": {"cell": {"a": 8.716, "b": 9.546, "c": 16.375}, "sites": [["Ba", "8f", 0.25, 0.25, 0.25], ["Ba", "8g", 0.2421, 0, 0], ["Pt", "8i", 0, 0, 0.1641], ["Ag", "8i", 0, 0, 0.3309], ["Ag", "16m", 0, 0.2494, 0.4158]], "relaxed_in": "r²SCAN", "starting_structure": "a calculated one from the Alexandria database"}, "ground_state": {"method": "r²SCAN", "program": "dft", "energy_above_hull_meV_per_atom": 32, "magnetic_order": "none"}, "notes_on_the_results": {"notes": ["The plasma frequency is 4.02 eV along b, 3.63 along c and 2.83 along a, with a root mean square of 3.53. On their own k-mesh, these sums have 0.36 states per eV and atom at the Fermi level.", "The resistivity times λ is 20.1 × 10⁻¹⁶ Ω m² along b, 23.3 along c and 42.7 along a, with a harmonic mean of 25.9."]}, "run_times": {"this_property": ["r²SCAN single point with band energies, 7 runs (12 atoms, 147 k-points): from 15 s (bands at 50 k-points) to 51 s (bands at 724 k-points) on 16 vCPUs (AMD EPYC), summing to 3.6 min.", "BoltzTraP2, band interpolation and Boltzmann transport, 4 runs (12 atoms, 6 bands): from 3 s (50 irreducible k-points) to 6 s (724 irreducible k-points) on 4 vCPUs, summing to 15 s.", "Together these used 59 vCPU-minutes."]}}